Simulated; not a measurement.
{"material": "amorphous SiO₂/largely crystalline HfO₂ with an oxide layer of 50% Lu and 50% Sc", "family": "dipole layers between amorphous silica and largely crystalline hafnia", "design": {"dopant": "Sc", "codopant": "Lu", "share": 50}, "added_cations_1e14_per_cm2": {"Lu": 3.63, "Sc": 3.63}, "method": "Learned potentials made this structure. NEP89 quenched the two films, and PET-MAD relaxed them, and then, with every mass set to 25 u, melted the middle of the stack at 5000 K, held it at 3200 K for 4.5 ps, cooled it to 1400 K in 9 ps and then to 100 K, and relaxed it. r²SCAN at 500 eV (PAW, Γ point, dipole correction) then relaxed it for up to 12 steps, towards 0.12 eV/Å. Atoms tagged 0 stayed where the potentials put them, and those tagged 2 moved as one body. The undoped stacks' and crystalline oxides' values were calculated beforehand in the DFT code, with the same PAW files. A threshold shift is the vacuum step of a blank, which is the same stack with a layer of HfO₂, less this stack's.", "check_against_measurements": "This method missed its check: for six elements, differences between mean shifts were 0.32 V off, where 0.25 was allowed and predicting no change gives 0.44. That supports a large change's direction, and not its size. The other quantities are unchecked. No measured shift was compared for Lu. Measured with Sc alone, in other stacks: −0.05 V for a whole film of its oxide, with fixed charge taken out (Adachi et al., ECS Transactions 11(4), 157, 2007).", "limits": "There is no silicon channel, gate metal or fixed charge, and the layer was put at the interface by hand. The potentials have no explicit long-range electrostatics. PET-MAD's energies favour large dipoles more than r²SCAN's do, so it probably exaggerates differences between layers. The slab's free faces can set its gap. The melt's height is fixed by an assumed volume for each oxide, which the added thickness mostly repeats.", "note": "This is one small glass. Its step scatters from glass to glass by 0.6 to 1.2 V, depending on the layer, so only the mean of many is a prediction. A state's shares are as the DFT code divides it among the atoms, and another division would give other shares.", "zero_of_the_shifts": "The blank only adds HfO₂ to HfO₂, which should shift nothing, yet its vacuum step lies 0.26 ± 0.05 V from that of the stack with no layer, for an unknown cause. So the zero of these shifts is unsure by about that much, and those from the blank were mostly more negative than the measured ones. This layer's mean shift is negative from the blank and positive from the stack with no layer, so the calculation doesn't show which way it moves a threshold.", "threshold_shift_of_all_cells_V": {"mean": -0.151, "standard_error": 0.079, "cells": 128, "mean_from_the_stack_with_no_layer": 0.113}, "r2SCAN": {"vacuum_step_hafnia_less_silica_eV": -0.963, "slab_gap_eV": 3.69, "highest_filled_state_shares": {"O": 0.91, "Si": 0.0, "Hf": 0.02, "Lu": 0.05, "Sc": 0.01}, "lowest_empty_state_shares": {"O": 0.41, "Si": 0.0, "Hf": 0.51, "Lu": 0.0, "Sc": 0.07}, "threshold_shift_V": -0.677, "largest_force_left_eV_per_angstrom": 1.992, "dopants": {"Lu": {"effective_coordination_number": 4.53, "oxygen_bond_angstrom": 2.201, "share_of_its_oxygens_on_Si": 0.41, "share_of_its_oxygens_on_Hf": 0.65}, "Sc": {"effective_coordination_number": 5.02, "oxygen_bond_angstrom": 2.102, "share_of_its_oxygens_on_Si": 0.26, "share_of_its_oxygens_on_Hf": 0.68}}, "Si_O_Si_bridges": 43, "oxygens_on_one_Si": 10, "O_O_bonds": 0}, "HSE06_on_that_structure": {"vacuum_step_hafnia_less_silica_eV": -1.072, "slab_gap_eV": 4.75}, "structure_from_the_learned_potentials": {"cell_angstrom": [10.5, 10.5, 29.0], "elements": "O O Si O Si O Si O O O O Si O Si O O Si O O O O O O Si O O O O Si O O O Si Si Si O O Si O O Si O Si O O Si Si O O Si O Si Si O Si Si O O O O O O O O O O O Si O O Si Si O O Hf Hf O O O Hf Hf O O O O Hf Hf O Hf O Hf Hf O O O O O O O Hf Hf O O O O O O O O O Hf Hf O O O Hf Hf O O Hf O Hf O O O O Hf O Hf Hf O Hf Hf O O O O O Hf O Hf O O O Lu Sc O Lu O O Sc Sc O O O O O O Lu Sc O O O Lu", "tags": "00001100111011010101000000110000100001011011001110101111010001100100101011122122111212212221211121221111211112211212122221222111222112221212122111111111111111111111", "positions_angstrom": [[2.664, 7.051, 7.564], [5.564, 3.476, 8.036], [6.219, 0.589, 7.066], [2.446, 10.055, 8.976], [5.624, 3.001, 11.649], [6.333, 10.237, 10.354], [6.163, 3.412, 6.535], [1.375, 8.033, 5.532], [8.429, 8.289, 14.357], [6.629, 6.669, 10.137], [1.081, 5.828, 10.752], [8.824, 4.387, 7.353], [4.86, 5.806, 12.014], [7.927, 3.044, 13.606], [7.292, 1.156, 8.178], [2.093, 3.722, 12.387], [5.41, 6.345, 6.042], [4.032, 7.176, 9.872], [6.736, 7.254, 5.732], [9.916, 7.392, 12.357], [0.376, 8.959, 7.783], [8.032, 5.595, 8.033], [9.531, 3.603, 8.594], [0.558, 3.048, 8.616], [3.46, 4.846, 8.614], [6.916, 9.828, 6.331], [4.667, 2.43, 12.84], [6.679, 2.21, 10.711], [0.179, 8.973, 6.185], [4.008, 6.889, 5.348], [3.392, 2.081, 8.636], [5.607, 4.732, 5.718], [1.003, 4.294, 11.342], [7.649, 8.38, 6.523], [3.836, 6.4, 8.491], [9.908, 4.815, 6.213], [5.872, 1.86, 6.069], [9.7, 8.701, 13.374], [5.21, 6.528, 7.64], [0.906, 8.317, 10.361], [9.543, 0.854, 11.821], [7.77, 8.082, 8.134], [5.241, 6.954, 10.998], [9.274, 6.862, 9.892], [9.162, 8.438, 5.886], [3.307, 0.58, 8.013], [7.864, 6.793, 9.109], [9.12, 9.939, 12.499], [3.874, 0.14, 11.473], [0.934, 4.253, 6.107], [0.614, 0.965, 11.614], [4.21, 3.451, 8.9], [7.274, 0.967, 9.852], [5.961, 10.392, 13.109], [1.295, 9.016, 9.042], [5.321, 9.991, 11.658], [0.987, 2.714, 5.486], [4.579, 3.509, 10.489], [1.383, 4.032, 7.637], [1.86, 5.415, 5.474], [4.829, 0.07, 7.762], [1.145, 3.226, 10.086], [8.812, 0.844, 10.337], [2.594, 0.757, 6.558], [7.766, 3.491, 6.554], [8.939, 2.076, 12.756], [0.278, 0.039, 5.678], [2.464, 6.873, 5.944], [5.366, 8.343, 11.828], [0.528, 1.597, 7.867], [10.489, 7.012, 10.926], [1.073, 1.298, 6.337], [5.066, 3.692, 15.465], [0.862, 1.596, 18.104], [6.852, 5.27, 19.356], [2.561, 8.679, 23.232], [1.091, 8.682, 21.838], [0.488, 10.452, 20.08], [9.061, 8.69, 21.631], [2.563, 1.677, 23.231], [6.654, 8.546, 19.438], [8.287, 9.033, 18.287], [5.43, 6.902, 19.944], [1.415, 10.43, 23.652], [8.694, 1.425, 18.565], [2.562, 5.175, 23.229], [10.479, 3.428, 22.116], [3.319, 2.744, 18.993], [7.816, 5.181, 23.216], [3.86, 6.928, 23.601], [5.225, 6.93, 22.126], [1.973, 1.721, 19.801], [3.859, 10.428, 23.607], [5.829, 3.477, 20.052], [5.09, 8.558, 18.011], [2.65, 10.016, 16.475], [9.062, 1.68, 21.634], [5.696, 1.672, 17.931], [1.094, 5.178, 21.833], [5.223, 10.429, 22.128], [1.27, 5.46, 16.648], [2.586, 7.153, 16.691], [3.069, 10.412, 19.205], [2.667, 7.101, 19.53], [3.808, 8.683, 21.646], [6.725, 3.854, 12.665], [7.819, 6.06, 17.357], [2.982, 4.832, 17.472], [10.495, 5.282, 18.298], [6.337, 8.68, 21.832], [5.226, 3.428, 22.125], [9.982, 3.293, 18.326], [8.112, 3.74, 18.997], [6.339, 1.678, 21.839], [7.974, 6.929, 19.791], [10.48, 6.93, 22.114], [1.97, 8.888, 19.802], [9.112, 6.933, 23.584], [6.669, 10.427, 23.65], [7.814, 8.681, 23.217], [9.065, 5.181, 21.631], [3.959, 6.675, 18.138], [1.415, 3.43, 23.652], [9.11, 10.432, 23.594], [3.811, 1.676, 21.645], [0.456, 3.177, 20.034], [9.868, 10.342, 18.264], [8.772, 4.218, 14.396], [7.817, 1.678, 23.222], [10.477, 10.432, 22.119], [3.859, 3.425, 23.601], [4.382, 10.471, 17.337], [6.91, 1.856, 19.499], [6.339, 5.181, 21.831], [6.67, 3.433, 23.647], [1.418, 6.927, 23.647], [0.532, 8.504, 18.418], [9.11, 3.431, 23.587], [0.486, 3.694, 14.066], [3.811, 5.175, 21.645], [4.44, 3.39, 17.452], [1.093, 1.68, 21.836], [6.671, 6.931, 23.645], [6.187, 10.445, 20.002], [5.168, 5.157, 13.966], [6.432, 8.901, 14.388], [1.498, 1.919, 14.249], [8.278, 6.225, 15.337], [0.357, 3.477, 16.329], [6.218, 6.814, 14.672], [1.574, 1.294, 16.177], [5.309, 1.668, 14.738], [10.459, 10.426, 16.404], [7.163, 2.104, 14.638], [10.191, 4.295, 12.245], [5.403, 5.18, 17.969], [5.541, 10.191, 15.7], [0.61, 8.95, 14.038], [2.481, 1.57, 12.307], [9.326, 7.007, 18.213], [1.487, 5.21, 14.673], [10.202, 6.884, 16.226], [3.661, 1.757, 16.344], [1.11, 8.61, 16.02]]}, "structure_after_r2SCAN": {"cell_angstrom": [10.5, 10.5, 29.0], "elements": "O O Si O Si O Si O O O O Si O Si O O Si O O O O O O Si O O O O Si O O O Si Si Si O O Si O O Si O Si O O Si Si O O Si O Si Si O Si Si O O O O O O O O O O O Si O O Si Si O O Hf Hf O O O Hf Hf O O O O Hf Hf O Hf O Hf Hf O O O O O O O Hf Hf O O O O O O O O O Hf Hf O O O Hf Hf O O Hf O Hf O O O O Hf O Hf Hf O Hf Hf O O O O O Hf O Hf O O O Lu Sc O Lu O O Sc Sc O O O O O O Lu Sc O O O Lu", "tags": "00001100111011010101000000110000100001011011001110101111010001100100101011122122111212212221211121221111211112211212122221222111222112221212122111111111111111111111", "positions_angstrom": [[2.664, 7.051, 7.564], [5.564, 3.476, 8.036], [6.219, 0.589, 7.066], [2.446, 10.055, 8.976], [5.823, 2.847, 11.529], [6.226, 9.883, 10.11], [6.163, 3.412, 6.535], [1.375, 8.033, 5.532], [8.681, 7.893, 14.081], [6.774, 6.57, 10.193], [1.23, 5.675, 10.403], [8.824, 4.387, 7.353], [5.074, 5.536, 12.075], [8.298, 2.696, 13.189], [7.292, 1.156, 8.178], [2.454, 3.629, 12.053], [5.41, 6.345, 6.042], [4.153, 6.985, 9.954], [6.736, 7.254, 5.732], [10.005, 7.012, 12.08], [0.376, 8.959, 7.783], [8.032, 5.595, 8.033], [9.531, 3.603, 8.594], [0.558, 3.048, 8.616], [3.46, 4.846, 8.614], [6.916, 9.828, 6.331], [4.812, 2.153, 12.595], [6.682, 1.85, 10.599], [0.179, 8.973, 6.185], [4.008, 6.889, 5.348], [3.392, 2.081, 8.636], [5.607, 4.732, 5.718], [1.262, 4.249, 11.169], [7.649, 8.38, 6.523], [3.836, 6.4, 8.491], [9.908, 4.815, 6.213], [5.872, 1.86, 6.069], [9.945, 8.288, 13.097], [5.21, 6.528, 7.64], [0.931, 8.242, 10.239], [9.616, 0.402, 11.368], [7.77, 8.082, 8.134], [5.364, 6.694, 11.027], [9.405, 6.776, 9.667], [9.162, 8.438, 5.886], [3.307, 0.58, 8.013], [7.926, 6.786, 9.082], [9.429, 9.638, 12.33], [3.893, -0.201, 11.389], [0.934, 4.253, 6.107], [0.597, 0.256, 10.544], [4.21, 3.451, 8.9], [7.188, 0.634, 9.72], [6.18, 10.19, 12.82], [0.977, 9.56, 9.28], [5.37, 9.709, 11.516], [0.987, 2.714, 5.486], [4.74, 3.439, 10.431], [1.383, 4.032, 7.637], [1.86, 5.415, 5.474], [4.829, 0.07, 7.762], [1.162, 2.964, 10.096], [8.713, 0.241, 10.066], [2.594, 0.757, 6.558], [7.766, 3.491, 6.554], [9.34, 1.8, 12.169], [0.278, 0.039, 5.678], [2.464, 6.873, 5.944], [5.457, 8.088, 11.897], [0.528, 1.597, 7.867], [10.665, 6.906, 10.626], [1.073, 1.298, 6.337], [5.404, 3.365, 15.074], [1.351, 1.146, 17.494], [7.411, 4.835, 18.818], [3.108, 8.205, 22.652], [1.637, 8.208, 21.258], [0.969, 9.966, 19.485], [9.608, 8.216, 21.051], [3.11, 1.203, 22.651], [7.187, 8.107, 18.892], [8.807, 8.57, 17.736], [5.97, 6.437, 19.382], [1.962, 9.956, 23.073], [9.187, 0.979, 17.94], [3.109, 4.701, 22.649], [11.025, 2.954, 21.536], [3.803, 2.257, 18.514], [8.362, 4.706, 22.636], [4.407, 6.454, 23.022], [5.772, 6.455, 21.546], [2.438, 1.224, 19.228], [4.406, 9.954, 23.027], [6.279, 3.012, 19.4], [5.61, 8.148, 17.521], [3.145, 9.555, 15.913], [9.608, 1.205, 21.054], [6.215, 1.223, 17.38], [1.64, 4.704, 21.253], [5.77, 9.955, 21.549], [1.838, 5.048, 16.317], [3.25, 6.665, 16.035], [3.551, 9.936, 18.672], [3.179, 6.658, 18.927], [4.354, 8.209, 21.066], [7.099, 3.52, 12.354], [8.334, 5.509, 16.901], [3.513, 4.423, 17.161], [11.011, 4.853, 17.892], [6.884, 8.206, 21.253], [5.773, 2.954, 21.546], [10.461, 2.843, 17.806], [8.65, 3.249, 18.598], [6.886, 1.203, 21.259], [8.518, 6.487, 19.259], [11.027, 6.455, 21.535], [2.469, 8.408, 19.252], [9.659, 6.458, 23.004], [7.216, 9.953, 23.071], [8.361, 8.206, 22.638], [9.612, 4.707, 21.051], [4.578, 6.265, 17.63], [1.962, 2.955, 23.073], [9.657, 9.958, 23.014], [4.358, 1.202, 21.065], [0.958, 2.696, 19.47], [10.356, 9.892, 17.673], [9.184, 3.735, 14.101], [8.364, 1.204, 22.642], [11.024, 9.958, 21.539], [4.406, 2.951, 23.022], [4.841, 10.074, 16.877], [7.438, 1.404, 18.943], [6.886, 4.706, 21.252], [7.217, 2.959, 23.067], [1.964, 6.452, 23.067], [1.04, 8.014, 17.812], [9.657, 2.957, 23.007], [0.992, 3.398, 13.788], [4.358, 4.701, 21.066], [4.983, 2.959, 17.098], [1.64, 1.206, 21.257], [7.218, 6.457, 23.066], [6.72, 9.995, 19.441], [4.63, 5.084, 14.137], [6.658, 8.479, 14.013], [1.764, 1.535, 13.605], [8.47, 5.742, 14.851], [0.859, 3.171, 15.868], [6.33, 6.51, 14.534], [2.085, 0.774, 15.587], [5.723, 1.318, 14.314], [10.967, 9.936, 15.833], [7.613, 1.676, 14.182], [10.574, 4.256, 12.212], [5.955, 4.765, 17.428], [5.984, 9.805, 15.301], [0.938, 8.455, 13.602], [2.695, 1.46, 11.663], [9.846, 6.559, 17.667], [2.396, 4.66, 14.403], [10.7, 6.338, 15.688], [4.082, 1.347, 15.917], [1.617, 8.105, 15.506]]}, "run_times": ["melt and quench of 2 cells with the learned potential PET-MAD, 64 runs (164 atoms): 2,068 to 5,318 s each on 4 vCPUs (AMD EPYC, Intel Xeon).", "r²SCAN relaxation, 128 runs (164 atoms): 130 to 958 s each on 16 vCPUs (AMD EPYC, Intel Xeon).", "HSE06 single point, 4 runs (164 atoms): 495 to 709 s each on 16 vCPUs (AMD EPYC)."]}